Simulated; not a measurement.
{"material": "amorphous Mg₀.₉Al₀.₁O₁.₀₅ on monolayer MoS₂", "family": "amorphous insulators on monolayer channels", "design": {"channel": "MoS2", "host": "Mg", "guest": "Al", "share": 0.1, "nitrogen": 0}, "what": "one periodic stack of amorphous Mg₀.₉Al₀.₁O₁.₀₅ and monolayer MoS₂, with two interfaces", "formula": "Al8Mg67Mo12H8O83S24", "method": "A stack is periodic, with one perfect trigonal prismatic sheet of 12 formula units between the two faces of a film of the insulator. The film was melted and quenched alone by the learned potential PET-MAD, with every mass set to 25 u, and four hydrogens on each face, which extra anions balance (two H₂O in an oxide). Restraints kept it within 21 Å, the anions apart, and each hydrogen on an anion near its face. That potential, with D3's dispersion, laid the sheet on the film and set the stack's height. Then r²SCAN+rVV10 relaxed its atoms for up to about eight steps at Γ, and r²SCAN at one other k-point lined up the sheet and the film's middle by the potentials at their atoms. The insulator's edges are medians over 6 cells of the glass alone, which PET-MAD quenched and r²SCAN relaxed. They are from PBE0 with 1/ε∞ of exact exchange, in one snapshot of PET-MAD's zero-point and 300 K vibrations. The sheet is cut from the 2H crystal, as r²SCAN+rVV10 relaxes that. Its edges are the free sheet's in HSE06, each moved as spin–orbit coupling moves r²SCAN's. The code is our DFT code, but for the crystal, the spin–orbit shifts and the glass's ε∞, which are VASP's.", "check_against_measurements": {"summary": "This method failed its check, against 20 barriers for holes by photoemission on MoS₂ and WS₂ of one or more layers. A change of insulator was 1.31 eV off (root mean square), where 0.5 was allowed and predicting no change gives 1.28. The values were 1.0 eV off, and the worst, one each of TiO₂ and ZnO, 2.5 eV. Three changes of channel on silica were 0.95 eV off, against 0.57. Six conduction edges by internal photoemission were from 0.4 eV too low to 1.4 eV too high. These figures are from before hydrogen was tethered to the anions in the melt. The channel's gap, which the barrier for electrons subtracts, is unchecked, as are the density, the permittivity and the bonds.", "properties": {}}, "caveats": ["The barriers rest on the dipoles of the film's faces, which the potential and the assumed amount of hydrogen set, and the standard errors leave that out. The potential feels no long-range field, and nothing keeps a film unpolarised. So a stack's barriers are for the film's middle, between faces whose own can differ by 2 eV. An insulator that is grown on a sheet may meet it quite differently, and its screening of the sheet's gap isn't included.", "A stack has a gap if r²SCAN gives it over 0.3 eV at its one k-point. The others are averaged in, and the mean is unsound if they are the majority.", "By our own rule, a cell is partly crystallised if its cations' strongest Bragg peak is over half a perfect crystal's. Glassy ones have 0.15 to 0.4 of it, and some lie between.", "The hybrid's gaps of these glasses can miss those of real films by about 2 eV either way. Silica's is 9.9 eV against a measured 8.9 (Afanas'ev and Stesmans, 2000).", "The quick quench leaves defects in some films, such as molecules of water, or silicon with under four anions."], "this_stack": {"electron_barrier_ev": 2.829, "hole_barrier_ev": 0.805, "r2scan_gap_at_one_k_point_ev": 0.683}, "mean_of_all_stacks": {"electron_barrier_ev": 2.899, "hole_barrier_ev": 0.736, "percent_with_a_gap": 100.0}, "partly_crystallised": false, "strongest_bragg_peak_of_the_cations": 0.259, "closest_pair_across_without_hydrogen": {"atoms": "S–Mg", "angstrom": 2.78}, "hydrogens_on_no_anion": 0, "oxygens_with_two_or_more_hydrogens": 0, "quench_ps": 14.7, "structure_from_learned_potential": {"lattice_angstrom": [[11.0, 0.0, 0.0], [-5.5, 9.526, 0.0], [0.0, 0.0, 26.427]], "sites_fractional": [["Mo", 0.17, 0.656, 0.0627], ["S", 0.8374, 0.3242, 0.0051], ["S", 0.8345, 0.3235, 0.1205], ["Mo", 0.3384, 0.9896, 0.0618], ["S", 0.0041, 0.6564, 0.0039], ["S", 0.0042, 0.6568, 0.1219], ["Mo", 0.1725, 0.1554, 0.0622], ["S", 0.8399, 0.825, 0.0042], ["S", 0.8377, 0.8226, 0.1215], ["Mo", 0.3371, 0.4888, 0.0619], ["S", 0.0037, 0.1557, 0.0039], ["S", 0.0057, 0.1549, 0.1207], ["Mo", 0.5046, 0.8226, 0.0623], ["S", 0.1702, 0.4897, 0.0036], ["S", 0.1731, 0.4914, 0.1213], ["Mo", 0.5041, 0.3231, 0.0623], ["S", 0.1709, 0.9883, 0.0032], ["S", 0.1736, 0.9885, 0.1207], ["Mo", 0.6722, 0.6561, 0.0621], ["S", 0.3378, 0.3227, 0.0031], ["S", 0.3381, 0.3234, 0.121], ["Mo", 0.837, 0.9883, 0.0629], ["S", 0.5046, 0.6561, 0.0032], ["S", 0.505, 0.6547, 0.1201], ["Mo", 0.669, 0.1543, 0.0625], ["S", 0.337, 0.8214, 0.0035], ["S", 0.3375, 0.824, 0.1209], ["Mo", 0.8375, 0.4921, 0.0631], ["S", 0.5049, 0.1571, 0.0032], ["S", 0.5036, 0.1568, 0.1211], ["Mo", 0.005, 0.8223, 0.0628], ["S", 0.6714, 0.4882, 0.0038], ["S", 0.6697, 0.49, 0.1215], ["Mo", 0.0056, 0.3238, 0.0629], ["S", 0.6714, 0.9885, 0.0039], ["S", 0.6709, 0.989, 0.1217], ["O", 0.8701, 0.1149, 0.7352], ["Mg", 0.4537, 0.2417, 0.418], ["O", 0.0813, 0.7879, 0.6139], ["O", 0.7237, 0.1151, 0.6244], ["O", 0.3657, 0.9578, 0.8841], ["O", 0.5157, 0.694, 0.8239], ["O", 0.9274, 0.5874, 0.337], ["O", 0.6251, 0.2641, 0.4839], ["O", 0.1805, 0.3716, 0.4881], ["Mg", 0.4857, 0.1147, 0.7305], ["O", 0.8335, 0.9494, 0.6415], ["O", 0.2201, 0.3158, 0.2593], ["O", 0.2374, 0.4769, 0.5883], ["Mg", 0.7572, 0.3283, 0.91], ["O", 0.4736, 0.4315, 0.4523], ["Mg", 0.6422, 0.641, 0.5604], ["Mg", 0.6054, 0.4771, 0.2707], ["Mg", 0.3828, 0.1316, 0.3221], ["Al", 0.768, 0.0943, 0.8535], ["Mg", 0.1402, 0.2224, 0.3294], ["Mg", 0.598, 0.628, 0.7713], ["Mg", 0.5901, 0.4095, 0.5078], ["Mg", 0.9558, 0.7374, 0.7645], ["Mg", 0.7926, 0.9906, 0.5006], ["Mg", 0.4756, 0.9189, 0.2589], ["Mg", 0.0517, 0.6175, 0.4425], ["Al", 0.1882, 0.9396, 0.2384], ["Mg", 0.0895, 0.7823, 0.3438], ["Mg", 0.1862, 0.2759, 0.612], ["O", 0.5343, 0.9676, 0.7105], ["O", 0.9559, 0.1224, 0.5478], ["Mg", 0.3025, 0.5229, 0.2604], ["O", 0.0664, 0.7865, 0.266], ["Mg", 0.7606, 0.3037, 0.6534], ["Mg", 0.9685, 0.9618, 0.5787], ["Al", 0.5321, 0.617, 0.4427], ["O", 0.9546, 0.0911, 0.2896], ["O", 0.2391, 0.9672, 0.3611], ["O", 0.4818, 0.6643, 0.4997], ["O", 0.6547, 0.3267, 0.6005], ["Mg", 0.0249, 0.4832, 0.3462], ["O", 0.9337, 0.4233, 0.4158], ["Mg", 0.5841, 0.1305, 0.5737], ["O", 0.6063, 0.9782, 0.5338], ["Mg", 0.6176, 0.0903, 0.4684], ["O", 0.9806, 0.5574, 0.7694], ["Mg", 0.468, 0.2957, 0.6088], ["O", 0.1611, 0.4577, 0.8038], ["O", 0.326, 0.2749, 0.3642], ["O", 0.9909, 0.7523, 0.4321], ["O", 0.4746, 0.5442, 0.2851], ["Mg", 0.2932, 0.9053, 0.8177], ["Mg", 0.7096, 0.9896, 0.6863], ["O", 0.9433, 0.8668, 0.3524], ["O", 0.4898, 0.9265, 0.4322], ["O", 0.8682, 0.652, 0.693], ["O", 0.648, 0.4882, 0.3506], ["Mg", 0.5361, 0.1185, 0.8598], ["Mg", 0.0931, 0.9677, 0.4145], ["Mg", 0.0035, 0.0917, 0.684], ["O", 0.4705, 0.8179, 0.324], ["O", 0.2771, 0.8409, 0.5035], ["Mg", 0.3306, 0.8449, 0.7024], ["O", 0.7629, 0.7184, 0.2635], ["O", 0.6106, 0.3252, 0.8615], ["Mg", 0.0902, 0.4426, 0.5352], ["O", 0.6769, 0.069, 0.2613], ["Mg", 0.7574, 0.1892, 0.7642], ["O", 0.6735, 0.8092, 0.7352], ["O", 0.3596, 0.0026, 0.2533], ["O", 0.4003, 0.5793, 0.3944], ["O", 0.9358, 0.9845, 0.4523], ["O", 0.2725, 0.5014, 0.7001], ["Mg", 0.2688, 0.0193, 0.5194], ["Mg", 0.0443, 0.263, 0.7794], ["O", 0.7566, 0.6067, 0.7896], ["O", 0.7753, 0.8368, 0.5419], ["O", 0.8912, 0.2523, 0.8225], ["O", 0.0175, 0.5638, 0.5153], ["O", 0.6968, 0.1338, 0.9043], ["Mg", 0.5589, 0.9944, 0.3653], ["Mg", 0.8383, 0.3467, 0.4802], ["Mg", 0.9941, 0.4624, 0.8315], ["O", 0.2954, 0.0026, 0.6989], ["O", 0.0648, 0.9081, 0.5291], ["O", 0.1053, 0.8793, 0.8099], ["O", 0.7238, 0.6589, 0.8992], ["O", 0.0961, 0.0231, 0.2274], ["O", 0.865, 0.2895, 0.3208], ["O", 0.556, 0.1795, 0.3642], ["O", 0.1663, 0.6673, 0.6833], ["Mg", 0.6725, 0.8887, 0.5907], ["O", 0.2074, 0.5439, 0.3166], ["Mg", 0.9397, 0.8988, 0.2794], ["O", 0.6857, 0.2864, 0.7229], ["O", 0.3683, 0.3504, 0.6581], ["O", 0.9359, 0.483, 0.6363], ["Mg", 0.8419, 0.4763, 0.5688], ["Mg", 0.7969, 0.7856, 0.6817], ["Mg", 0.6672, 0.7804, 0.8713], ["Mg", 0.1859, 0.039, 0.751], ["O", 0.0166, 0.2679, 0.6425], ["Mg", 0.8842, 0.7869, 0.488], ["O", 0.4422, 0.7364, 0.2278], ["Mg", 0.4453, 0.3009, 0.8229], ["Mg", 0.3463, 0.5067, 0.8263], ["O", 0.9634, 0.2931, 0.2167], ["O", 0.4366, 0.4341, 0.7695], ["Mg", 0.8876, 0.2302, 0.3942], ["Mg", 0.8203, 0.9113, 0.3921], ["O", 0.753, 0.0306, 0.3638], ["Al", 0.3301, 0.6733, 0.3581], ["O", 0.8853, 0.3195, 0.5522], ["Mg", 0.7887, 0.279, 0.2425], ["O", 0.3386, 0.3568, 0.8668], ["Mg", 0.1185, 0.4779, 0.6503], ["O", 0.385, 0.0964, 0.5824], ["O", 0.5846, 0.7018, 0.6231], ["Mg", 0.4054, 0.5436, 0.6361], ["Mg", 0.5949, 0.7369, 0.2745], ["O", 0.748, 0.4237, 0.2568], ["O", 0.901, 0.4998, 0.8842], ["Al", 0.8916, 0.1945, 0.5925], ["Mg", 0.024, 0.1844, 0.4716], ["O", 0.2907, 0.0838, 0.4515], ["O", 0.8097, 0.961, 0.8462], ["Mg", 0.1011, 0.755, 0.5418], ["O", 0.1659, 0.2106, 0.7407], ["O", 0.8186, 0.1585, 0.4616], ["Mg", 0.8833, 0.6221, 0.268], ["Mg", 0.0518, 0.1732, 0.225], ["Mg", 0.2228, 0.987, 0.6299], ["Mg", 0.2993, 0.9051, 0.4265], ["Mg", 0.7308, 0.3702, 0.3382], ["Mg", 0.7905, 0.4863, 0.7414], ["O", 0.3875, 0.1127, 0.7947], ["O", 0.0722, 0.2444, 0.3949], ["Al", 0.011, 0.6573, 0.659], ["Mg", 0.2643, 0.3679, 0.4211], ["Mg", 0.3525, 0.4761, 0.5249], ["Al", 0.8121, 0.1103, 0.3048], ["O", 0.2105, 0.7056, 0.3929], ["Mg", 0.7566, 0.5322, 0.857], ["O", 0.9741, 0.9188, 0.7326], ["Al", 0.3121, 0.3696, 0.7193], ["Mg", 0.1786, 0.5936, 0.7513], ["O", 0.7052, 0.7232, 0.4241], ["Mg", 0.4663, 0.4695, 0.3509], ["Mg", 0.5249, 0.8505, 0.7756], ["O", 0.4411, 0.2784, 0.2653], ["O", 0.1214, 0.0847, 0.6273], ["O", 0.3206, 0.7828, 0.7735], ["Mg", 0.441, 0.8199, 0.4972], ["O", 0.4758, 0.4346, 0.5614], ["Mg", 0.8201, 0.6586, 0.3802], ["O", 0.6221, 0.0417, 0.8099], ["Mg", 0.8415, 0.9446, 0.7736], ["O", 0.7653, 0.5787, 0.5282], ["H", 0.9977, 0.3531, 0.1876], ["H", 0.4558, 0.7354, 0.1919], ["H", 0.4474, 0.2211, 0.239], ["H", 0.3033, 0.3024, 0.2568], ["H", 0.3613, 0.9056, 0.9138], ["H", 0.0765, 0.9001, 0.8416], ["H", 0.3347, 0.3438, 0.9028], ["H", 0.7689, 0.6784, 0.9316]]}, "structure_after_r2scan": {"lattice_angstrom": [[11.0, 0.0, 0.0], [-5.5, 9.526, 0.0], [0.0, 0.0, 26.427]], "sites_fractional": [["Mo", 0.2028, 0.6589, 0.0602], ["S", 0.8688, 0.3259, 0.001], ["S", 0.8675, 0.3276, 0.1178], ["Mo", 0.3705, 0.993, 0.0601], ["S", 0.0373, 0.6604, 0.0007], ["S", 0.0362, 0.6587, 0.1196], ["Mo", 0.2037, 0.1585, 0.0608], ["S", 0.8725, 0.8283, 0.0019], ["S", 0.8703, 0.8252, 0.1197], ["Mo", 0.3696, 0.4919, 0.0603], ["S", 0.0368, 0.1588, 0.0016], ["S", 0.0373, 0.1601, 0.1192], ["Mo", 0.5374, 0.8258, 0.0603], ["S", 0.2033, 0.4925, 0.001], ["S", 0.2029, 0.4926, 0.1196], ["Mo", 0.537, 0.326, 0.0608], ["S", 0.2038, 0.993, 0.0011], ["S", 0.2051, 0.9917, 0.1194], ["Mo", 0.7043, 0.6592, 0.0597], ["S", 0.3698, 0.325, 0.0016], ["S", 0.3705, 0.3259, 0.12], ["Mo", 0.8696, 0.9926, 0.061], ["S", 0.5364, 0.659, 0.001], ["S", 0.5384, 0.6581, 0.1188], ["Mo", 0.7021, 0.1584, 0.06], ["S", 0.3704, 0.8254, 0.0013], ["S", 0.3698, 0.8262, 0.119], ["Mo", 0.8696, 0.494, 0.0596], ["S", 0.5364, 0.16, 0.0012], ["S", 0.5366, 0.1589, 0.1199], ["Mo", 0.0379, 0.8264, 0.0605], ["S", 0.7022, 0.4911, 0.0006], ["S", 0.7043, 0.4938, 0.1195], ["Mo", 0.0363, 0.3264, 0.0601], ["S", 0.7037, 0.9919, 0.0013], ["S", 0.7027, 0.9926, 0.12], ["O", 0.8588, 0.123, 0.7359], ["Mg", 0.4676, 0.2501, 0.4336], ["O", 0.0724, 0.7902, 0.6134], ["O", 0.7126, 0.1225, 0.6239], ["O", 0.3561, 0.9613, 0.8868], ["O", 0.5062, 0.7003, 0.8261], ["O", 0.9234, 0.5804, 0.3333], ["O", 0.6055, 0.2513, 0.49], ["O", 0.1752, 0.3691, 0.4899], ["Mg", 0.4729, 0.1205, 0.7317], ["O", 0.8225, 0.9579, 0.6418], ["O", 0.226, 0.3176, 0.2523], ["O", 0.2331, 0.4811, 0.5896], ["Mg", 0.7505, 0.3317, 0.9084], ["O", 0.4704, 0.4293, 0.4598], ["Mg", 0.6394, 0.6449, 0.5617], ["Mg", 0.5863, 0.4143, 0.2744], ["Mg", 0.3694, 0.1412, 0.3421], ["Al", 0.7577, 0.0988, 0.854], ["Mg", 0.143, 0.2667, 0.328], ["Mg", 0.5864, 0.6342, 0.7722], ["Mg", 0.5862, 0.4028, 0.5214], ["Mg", 0.9436, 0.7461, 0.7635], ["Mg", 0.7807, 0.9885, 0.4999], ["Mg", 0.4709, 0.9046, 0.2565], ["Mg", 0.0289, 0.6042, 0.4425], ["Al", 0.1902, 0.9325, 0.2312], ["Mg", 0.0842, 0.7754, 0.3412], ["Mg", 0.1794, 0.2802, 0.6148], ["O", 0.5232, 0.975, 0.7119], ["O", 0.9424, 0.1218, 0.5471], ["Mg", 0.3208, 0.5233, 0.2615], ["O", 0.0744, 0.7878, 0.265], ["Mg", 0.7472, 0.3092, 0.6517], ["Mg", 0.9623, 0.9653, 0.5779], ["Al", 0.5296, 0.6132, 0.4461], ["O", 0.9606, 0.0976, 0.2901], ["O", 0.2326, 0.9537, 0.3636], ["O", 0.4795, 0.6634, 0.5023], ["O", 0.6455, 0.3347, 0.5964], ["Mg", 0.0255, 0.4806, 0.348], ["O", 0.8915, 0.4106, 0.4144], ["Mg", 0.5764, 0.1348, 0.5697], ["O", 0.5971, 0.9763, 0.5335], ["Mg", 0.5993, 0.082, 0.4636], ["O", 0.9671, 0.5615, 0.7707], ["Mg", 0.4569, 0.294, 0.6137], ["O", 0.1503, 0.4634, 0.8058], ["O", 0.321, 0.2881, 0.3638], ["O", 0.9832, 0.7484, 0.4319], ["O", 0.4936, 0.5298, 0.28], ["Mg", 0.2796, 0.9081, 0.82], ["Mg", 0.6991, 0.001, 0.686], ["O", 0.9345, 0.8563, 0.3505], ["O", 0.4746, 0.9061, 0.4316], ["O", 0.8559, 0.6585, 0.6926], ["O", 0.6453, 0.4706, 0.3506], ["Mg", 0.5236, 0.1228, 0.8591], ["Mg", 0.0842, 0.9621, 0.4146], ["Mg", 0.9919, 0.0926, 0.6842], ["O", 0.4333, 0.8085, 0.3237], ["O", 0.2737, 0.8455, 0.5042], ["Mg", 0.3183, 0.8504, 0.7042], ["O", 0.7966, 0.7424, 0.2495], ["O", 0.6034, 0.3317, 0.8629], ["Mg", 0.0856, 0.4432, 0.5365], ["O", 0.6714, 0.0622, 0.2612], ["Mg", 0.7446, 0.1959, 0.7647], ["O", 0.6598, 0.8142, 0.736], ["O", 0.3588, 0.9717, 0.2243], ["O", 0.4026, 0.5788, 0.3962], ["O", 0.9268, 0.9836, 0.45], ["O", 0.2628, 0.5065, 0.7016], ["Mg", 0.2622, 0.0223, 0.5194], ["Mg", 0.0311, 0.2695, 0.7797], ["O", 0.7449, 0.6129, 0.7906], ["O", 0.7687, 0.8377, 0.5418], ["O", 0.8778, 0.2605, 0.8242], ["O", 0.015, 0.5657, 0.5153], ["O", 0.6862, 0.1361, 0.9059], ["Mg", 0.5447, 0.9794, 0.3651], ["Mg", 0.8202, 0.3331, 0.4828], ["Mg", 0.9849, 0.4712, 0.8328], ["O", 0.2831, 0.0083, 0.7007], ["O", 0.0581, 0.91, 0.5276], ["O", 0.093, 0.8821, 0.8115], ["O", 0.7227, 0.6698, 0.9008], ["O", 0.101, 0.0217, 0.222], ["O", 0.8563, 0.282, 0.3213], ["O", 0.5539, 0.173, 0.3794], ["O", 0.1539, 0.6731, 0.6853], ["Mg", 0.6655, 0.8911, 0.5906], ["O", 0.2082, 0.5084, 0.32], ["Mg", 0.9543, 0.9083, 0.2787], ["O", 0.6723, 0.2925, 0.7223], ["O", 0.3594, 0.3509, 0.6624], ["O", 0.9263, 0.4874, 0.6375], ["Mg", 0.8456, 0.4854, 0.5689], ["Mg", 0.7651, 0.7796, 0.6774], ["Mg", 0.6636, 0.7869, 0.8702], ["Mg", 0.1724, 0.0444, 0.7522], ["O", 0.0088, 0.2721, 0.6426], ["Mg", 0.8764, 0.7852, 0.4882], ["O", 0.4487, 0.7204, 0.2256], ["Mg", 0.4373, 0.309, 0.8241], ["Mg", 0.3357, 0.5133, 0.8282], ["O", 0.9517, 0.278, 0.2145], ["O", 0.4252, 0.4406, 0.772], ["Mg", 0.8732, 0.2181, 0.3945], ["Mg", 0.8109, 0.9011, 0.3903], ["O", 0.7422, 0.0201, 0.3624], ["Al", 0.319, 0.659, 0.3602], ["O", 0.879, 0.3223, 0.553], ["Mg", 0.783, 0.2756, 0.2456], ["O", 0.3345, 0.367, 0.8695], ["Mg", 0.112, 0.4841, 0.6513], ["O", 0.3761, 0.1004, 0.5832], ["O", 0.5887, 0.7042, 0.6266], ["Mg", 0.4047, 0.5433, 0.6355], ["Mg", 0.6152, 0.708, 0.252], ["O", 0.7489, 0.4277, 0.242], ["O", 0.8946, 0.5092, 0.8874], ["Al", 0.8824, 0.1952, 0.5932], ["Mg", 0.0163, 0.1828, 0.4723], ["O", 0.2856, 0.0866, 0.4508], ["O", 0.8036, 0.9686, 0.8463], ["Mg", 0.0965, 0.758, 0.5415], ["O", 0.1553, 0.2174, 0.7433], ["O", 0.8027, 0.1529, 0.4613], ["Mg", 0.8808, 0.6212, 0.2632], ["Mg", 0.0508, 0.168, 0.2242], ["Mg", 0.2125, 0.9892, 0.6309], ["Mg", 0.2867, 0.8922, 0.4281], ["Mg", 0.7402, 0.3639, 0.3584], ["Mg", 0.7792, 0.4931, 0.7411], ["O", 0.3804, 0.118, 0.798], ["O", 0.0662, 0.2608, 0.396], ["Al", 0.9998, 0.6623, 0.6595], ["Mg", 0.2614, 0.3666, 0.4229], ["Mg", 0.348, 0.473, 0.5264], ["Al", 0.8077, 0.1019, 0.3041], ["O", 0.1837, 0.6726, 0.3914], ["Mg", 0.7498, 0.5397, 0.8576], ["O", 0.9657, 0.9276, 0.7338], ["Al", 0.301, 0.3756, 0.7219], ["Mg", 0.1676, 0.5986, 0.7525], ["O", 0.6979, 0.7128, 0.4224], ["Mg", 0.4761, 0.4794, 0.3514], ["Mg", 0.5142, 0.8564, 0.776], ["O", 0.4265, 0.2205, 0.2727], ["O", 0.1118, 0.0875, 0.6273], ["O", 0.3095, 0.7879, 0.7755], ["Mg", 0.4326, 0.8151, 0.4993], ["O", 0.4693, 0.4425, 0.569], ["Mg", 0.8174, 0.6537, 0.3786], ["O", 0.6124, 0.0468, 0.811], ["Mg", 0.8303, 0.951, 0.7726], ["O", 0.7612, 0.5809, 0.5292], ["H", 0.0114, 0.3671, 0.1985], ["H", 0.4405, 0.7237, 0.1895], ["H", 0.4264, 0.1513, 0.2493], ["H", 0.2957, 0.287, 0.2522], ["H", 0.3645, 0.9055, 0.9129], ["H", 0.0581, 0.9051, 0.8412], ["H", 0.3327, 0.3531, 0.9054], ["H", 0.7939, 0.7068, 0.9265]]}, "definitions": "The barrier for holes is the channel's valence edge less the insulator's, and that for electrons is the insulator's conduction edge less the channel's. By our own rule, the glass's valence edge passes over one filled level for every 20 anions, which in oxides usually puts it 0.2 to 0.7 eV under the highest, and with nitrogen can put it further. Its conduction edge passes over up to as many empty levels that are spread over fewer than ten atoms.", "run_times": ["r²SCAN and HSE06 on the channel in our DFT code, 2 runs (3 to 12 atoms): 8 to 30 s each on 16 vCPUs (AMD EPYC, Intel Xeon).", "melt, quench and vibrations of the glass with PET-MAD, 6 runs (131 atoms): 1,140 to 2,102 s each on 4 vCPUs (AMD EPYC, Intel Xeon).", "r²SCAN relaxation of the glass in our DFT code, 6 runs (131 atoms): 103 to 447 s each on 16 vCPUs (AMD EPYC, Intel Xeon).", "levels of the glass in our DFT code, once with HSE06 and twice with dielectric-dependent PBE0, 6 runs (131 atoms): 285 to 595 s each on 16 vCPUs (AMD EPYC).", "melt and quench of the film with PET-MAD, 16 runs (166 atoms): 1,147 to 3,192 s each on 4 vCPUs (AMD EPYC, Intel Xeon).", "relaxation of the sheet on the film with PET-MAD and D3, 16 runs (202 atoms): 374 to 704 s each on 4 vCPUs (AMD EPYC, Intel Xeon).", "r²SCAN+rVV10 relaxation of the stack in our DFT code, 16 runs (202 atoms): 73 to 170 s each on 16 vCPUs (AMD EPYC, Intel Xeon)."]}